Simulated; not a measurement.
{"material": "amorphous SiO₂/largely crystalline HfO₂ with an oxide layer of Mo", "family": "dipole layers between amorphous silica and largely crystalline hafnia", "design": {"dopant": "Mo", "codopant": null, "share": 50}, "added_cations_1e14_per_cm2": {"Mo": 7.26}, "method": "Learned potentials made this structure. NEP89 quenched the two films, and PET-MAD relaxed them, and then, with every mass set to 25 u, melted the middle of the stack at 5000 K, held it at 3200 K for 4.5 ps, cooled it to 1400 K in 9 ps and then to 100 K, and relaxed it. r²SCAN at 500 eV (PAW, Γ point, dipole correction) then relaxed it for up to 12 steps, towards 0.12 eV/Å. Atoms tagged 0 stayed where the potentials put them, and those tagged 2 moved as one body. The undoped stacks' and crystalline oxides' values were calculated beforehand in the DFT code, with the same PAW files. A threshold shift is the vacuum step of a blank, which is the same stack with a layer of HfO₂, less this stack's.", "check_against_measurements": "This method missed its check: for six elements, differences between mean shifts were 0.32 V off, where 0.25 was allowed and predicting no change gives 0.44. That supports a large change's direction, and not its size. The other quantities are unchecked. No measured shift was compared for Mo.", "limits": "There is no silicon channel, gate metal or fixed charge, and the layer was put at the interface by hand. The potentials have no explicit long-range electrostatics. PET-MAD's energies favour large dipoles more than r²SCAN's do, so it probably exaggerates differences between layers. The slab's free faces can set its gap. The melt's height is fixed by an assumed volume for each oxide, which the added thickness mostly repeats.", "note": "This is one small glass. Its step scatters from glass to glass by 0.6 to 1.2 V, depending on the layer, so only the mean of many is a prediction. A state's shares are as the DFT code divides it among the atoms, and another division would give other shares.", "zero_of_the_shifts": "The blank only adds HfO₂ to HfO₂, which should shift nothing, yet its vacuum step lies 0.26 ± 0.05 V from that of the stack with no layer, for an unknown cause. So the zero of these shifts is unsure by about that much, and those from the blank were mostly more negative than the measured ones. This layer's mean shift is negative from the blank and positive from the stack with no layer, so the calculation doesn't show which way it moves a threshold.", "threshold_shift_of_all_cells_V": {"mean": -0.252, "standard_error": 0.083, "cells": 124, "mean_from_the_stack_with_no_layer": 0.008}, "r2SCAN": {"vacuum_step_hafnia_less_silica_eV": -0.896, "slab_gap_eV": 2.249, "highest_filled_state_shares": {"O": 0.95, "Si": 0.0, "Hf": 0.05, "Mo": 0.0}, "lowest_empty_state_shares": {"O": 0.37, "Si": 0.0, "Hf": 0.04, "Mo": 0.59}, "threshold_shift_V": -0.07, "largest_force_left_eV_per_angstrom": 0.092, "dopants": {"Mo": {"effective_coordination_number": 4.01, "oxygen_bond_angstrom": 1.792, "share_of_its_oxygens_on_Si": 0.15, "share_of_its_oxygens_on_Hf": 0.5}}, "Si_O_Si_bridges": 45, "oxygens_on_one_Si": 6, "O_O_bonds": 0}, "HSE06_on_that_structure": {"vacuum_step_hafnia_less_silica_eV": -0.963, "slab_gap_eV": 3.294}, "structure_from_the_learned_potentials": {"cell_angstrom": [10.5, 10.5, 31.0], "elements": "O Si Si Si O O O Si O O O O O O O Si O O Si Si O O Si O O Si O O Si O Si O Si O Si O O O Si O O O O O Si Si O O O Si O O O O Si O O Si O O O O O Si O Si O Si Si Si O O O O Hf O O O Hf Hf O Hf O Hf Hf O O Hf O O O O Hf O O O O Hf Hf O O O Hf O O Hf O O O O Hf O Hf Hf O O Hf Hf Hf O O O O O O O O O Hf O O Hf Hf Hf Hf O O O O Hf O O O O O O O O O O O Mo Mo O O O Mo O O O Mo O O O Mo O O O Mo Mo O O Mo O O O", "tags": "00010101100101010011101101110001011110000001000010010101011110101100010112121211111222221212111212222222112122211212121121221211112122121122211111111111111111111111111111111111", "positions_angstrom": [[7.743, 0.365, 5.64], [9.655, 6.299, 8.258], [7.18, 1.645, 6.515], [8.421, 6.971, 11.183], [1.966, 5.513, 5.842], [2.426, 3.309, 9.76], [10.245, 7.582, 7.474], [2.128, 9.568, 10.352], [3.975, 10.205, 12.937], [6.762, 8.245, 5.445], [7.498, 1.3, 8.093], [0.592, 9.709, 10.887], [8.402, 5.485, 7.608], [6.675, 10.433, 12.577], [0.429, 5.288, 8.18], [0.305, 0.438, 11.928], [3.124, 0.401, 6.866], [3.268, 7.054, 7.604], [2.595, 9.804, 13.734], [2.703, 7.183, 12.274], [6.883, 6.381, 11.295], [9.973, 4.476, 5.888], [5.348, 6.934, 11.172], [5.417, 8.563, 11.319], [5.882, 6.712, 7.433], [0.173, 5.688, 12.996], [8.332, 8.508, 11.635], [7.45, 10.349, 10.144], [1.796, 0.036, 7.736], [5.55, 1.588, 6.315], [4.544, 6.226, 8.191], [2.761, 0.591, 10.553], [3.195, 3.532, 8.283], [9.112, 6.732, 9.73], [9.267, 3.715, 14.488], [8.406, 2.353, 14.189], [10.126, 4.166, 13.175], [1.057, 1.199, 8.631], [6.973, 10.341, 8.642], [4.412, 6.795, 5.306], [4.245, 4.676, 7.808], [9.366, 8.758, 5.454], [4.045, 2.17, 8.391], [4.184, 6.486, 12.241], [7.913, 9.271, 6.034], [8.308, 4.665, 6.211], [7.144, 5.593, 5.407], [2.264, 9.379, 8.782], [0.644, 1.866, 11.204], [2.872, 6.86, 6.026], [5.365, 10.351, 8.284], [4.764, 6.445, 9.752], [7.734, 9.245, 7.683], [2.701, 8.22, 11.016], [6.051, 6.814, 5.821], [6.334, 0.076, 15.185], [7.751, 3.126, 6.185], [7.958, 10.057, 11.636], [1.334, 0.166, 13.176], [1.911, 7.551, 16.798], [9.614, 6.764, 16.856], [1.903, 3.441, 7.271], [9.414, 6.378, 12.287], [0.908, 4.65, 6.748], [1.547, 6.043, 12.181], [5.378, 9.456, 12.68], [0.64, 10.018, 6.765], [0.274, 8.526, 6.274], [4.538, 0.976, 7.433], [1.763, 1.826, 10.015], [1.712, 7.989, 5.636], [9.212, 0.399, 12.208], [0.704, 5.898, 20.04], [2.204, 5.763, 23.873], [9.911, 2.241, 21.54], [10.177, 2.268, 23.666], [9.173, 4.16, 17.836], [2.205, 9.264, 23.876], [4.688, 2.229, 21.57], [1.968, 7.54, 20.445], [0.765, 9.215, 20.105], [9.879, 5.734, 21.531], [0.826, 7.533, 22.07], [3.671, 9.262, 25.273], [6.335, 0.519, 24.171], [7.45, 2.27, 23.874], [4.922, 5.768, 23.689], [6.335, 7.517, 24.172], [8.831, 3.983, 21.79], [4.966, 0.516, 25.646], [3.189, 5.866, 20.156], [7.781, 4.019, 25.69], [9.922, 9.268, 21.576], [3.985, 3.954, 18.708], [0.808, 0.469, 22.032], [7.448, 9.269, 23.876], [3.245, 9.145, 20.164], [3.67, 2.262, 25.273], [8.927, 2.267, 25.254], [10.22, 7.518, 25.621], [7.779, 0.52, 25.689], [10.176, 5.767, 23.666], [3.669, 5.762, 25.271], [4.922, 9.268, 23.69], [10.105, 9.324, 17.669], [2.079, 0.461, 20.396], [2.522, 7.512, 25.69], [8.767, 0.466, 21.7], [2.523, 4.012, 25.689], [4.966, 7.514, 25.646], [1.091, 0.513, 24.154], [7.606, 0.23, 18.17], [7.963, 5.648, 17.001], [1.09, 4.012, 24.151], [5.713, 5.884, 20.223], [2.522, 0.512, 25.694], [7.331, 3.926, 20.322], [8.927, 5.766, 25.254], [2.055, 3.97, 20.182], [10.172, 1.56, 17.711], [10.221, 4.014, 25.622], [3.552, 7.393, 21.945], [10.218, 0.517, 25.622], [4.966, 4.016, 25.647], [3.557, 0.474, 21.856], [4.923, 2.269, 23.69], [6.06, 0.573, 21.998], [6.076, 9.267, 20.16], [4.686, 9.277, 21.589], [7.542, 7.49, 18.28], [2.205, 2.261, 23.875], [7.292, 7.506, 20.391], [1.09, 7.514, 24.151], [8.926, 9.267, 25.254], [7.285, 0.562, 20.269], [7.449, 5.768, 23.874], [0.531, 6.188, 14.502], [6.013, 7.457, 22.061], [7.78, 7.517, 25.688], [6.335, 4.018, 24.172], [10.176, 9.267, 23.666], [2.893, 10.156, 15.299], [8.302, 5.721, 20.102], [8.789, 7.535, 21.785], [5.59, 8.384, 13.904], [6.754, 2.519, 16.512], [6.649, 4.478, 18.236], [8.453, 2.281, 20.026], [0.756, 2.195, 20.105], [0.174, 8.955, 15.109], [7.908, 8.901, 16.11], [5.17, 3.512, 17.543], [8.444, 9.179, 17.913], [1.441, 3.919, 18.216], [3.662, 4.181, 21.782], [10.468, 3.384, 15.537], [2.962, 0.822, 16.75], [1.984, 2.123, 16.302], [4.685, 4.346, 16.177], [2.45, 8.174, 13.562], [6.751, 1.773, 14.913], [5.957, 2.22, 19.967], [8.315, 4.808, 15.211], [8.558, 9.178, 19.915], [6.165, 8.44, 15.67], [6.107, 4.0, 21.979], [2.266, 0.224, 18.221], [0.884, 4.046, 21.94], [4.535, 5.821, 21.55], [0.067, 3.154, 17.353], [4.507, 1.61, 17.206], [6.44, 6.708, 15.963], [0.49, 7.465, 15.864], [3.168, 2.228, 20.233], [5.48, 2.455, 14.045], [4.996, 8.884, 16.798]]}, "structure_after_r2SCAN": {"cell_angstrom": [10.5, 10.5, 31.0], "elements": "O Si Si Si O O O Si O O O O O O O Si O O Si Si O O Si O O Si O O Si O Si O Si O Si O O O Si O O O O O Si Si O O O Si O O O O Si O O Si O O O O O Si O Si O Si Si Si O O O O Hf O O O Hf Hf O Hf O Hf Hf O O Hf O O O O Hf O O O O Hf Hf O O O Hf O O Hf O O O O Hf O Hf Hf O O Hf Hf Hf O O O O O O O O O Hf O O Hf Hf Hf Hf O O O O Hf O O O O O O O O O O O Mo Mo O O O Mo O O O Mo O O O Mo O O O Mo Mo O O Mo O O O", "tags": "00010101100101010011101101110001011110000001000010010101011110101100010112121211111222221212111212222222112122211212121121221211112122121122211111111111111111111111111111111111", "positions_angstrom": [[7.743, 0.365, 5.64], [9.655, 6.299, 8.258], [7.18, 1.645, 6.515], [8.398, 6.93, 11.171], [1.966, 5.513, 5.842], [2.428, 3.304, 9.756], [10.245, 7.582, 7.474], [2.148, 9.565, 10.36], [4.052, 10.198, 13.077], [6.762, 8.245, 5.445], [7.498, 1.3, 8.093], [0.617, 9.712, 10.903], [8.402, 5.485, 7.608], [6.728, 10.391, 12.609], [0.429, 5.288, 8.18], [0.34, 0.424, 11.964], [3.124, 0.401, 6.866], [3.268, 7.054, 7.604], [2.641, 9.824, 13.837], [2.69, 7.21, 12.344], [6.851, 6.38, 11.264], [9.973, 4.476, 5.888], [5.313, 6.935, 11.194], [5.406, 8.549, 11.423], [5.882, 6.712, 7.433], [0.112, 5.738, 13.09], [8.38, 8.46, 11.676], [7.46, 10.29, 10.146], [1.796, 0.036, 7.736], [5.55, 1.588, 6.315], [4.544, 6.226, 8.191], [2.782, 0.589, 10.547], [3.195, 3.532, 8.283], [9.1, 6.747, 9.714], [9.435, 3.682, 14.775], [8.602, 2.307, 14.411], [10.245, 4.202, 13.46], [1.057, 1.199, 8.631], [6.973, 10.341, 8.642], [4.412, 6.795, 5.306], [4.245, 4.676, 7.808], [9.366, 8.758, 5.454], [4.045, 2.17, 8.391], [4.153, 6.468, 12.262], [7.913, 9.271, 6.034], [8.308, 4.665, 6.211], [7.144, 5.593, 5.407], [2.264, 9.379, 8.782], [0.676, 1.851, 11.232], [2.872, 6.86, 6.026], [5.365, 10.351, 8.284], [4.737, 6.492, 9.752], [7.734, 9.245, 7.683], [2.7, 8.23, 11.066], [6.051, 6.814, 5.821], [6.587, -0.039, 15.249], [7.751, 3.126, 6.185], [7.987, 10.013, 11.644], [1.373, 0.147, 13.215], [1.901, 7.496, 16.75], [9.55, 6.825, 17.038], [1.903, 3.441, 7.271], [9.341, 6.185, 12.225], [0.908, 4.65, 6.748], [1.509, 6.093, 12.317], [5.442, 9.419, 12.803], [0.64, 10.018, 6.765], [0.274, 8.526, 6.274], [4.538, 0.976, 7.433], [1.772, 1.819, 10.022], [1.712, 7.989, 5.636], [9.239, 0.37, 12.21], [0.882, 5.522, 20.532], [2.34, 5.386, 24.337], [10.073, 1.885, 21.986], [10.313, 1.891, 24.131], [9.422, 4.21, 18.065], [2.341, 8.887, 24.34], [4.818, 1.866, 22.032], [2.162, 7.145, 20.936], [0.949, 8.833, 20.542], [10.028, 5.375, 21.997], [0.983, 7.171, 22.532], [3.807, 8.885, 25.738], [6.471, 0.142, 24.636], [7.586, 1.893, 24.338], [5.059, 5.391, 24.153], [6.471, 7.14, 24.636], [8.951, 3.631, 22.263], [5.102, 0.139, 26.11], [3.389, 5.473, 20.616], [7.917, 3.642, 26.154], [10.096, 8.908, 22.013], [4.187, 3.61, 19.042], [0.975, 0.091, 22.472], [7.584, 8.892, 24.341], [3.429, 8.754, 20.607], [3.807, 1.885, 25.738], [9.064, 1.89, 25.718], [10.356, 7.141, 26.085], [7.915, 0.143, 26.153], [10.312, 5.39, 24.13], [3.806, 5.385, 25.735], [5.058, 8.891, 24.154], [10.19, 9.173, 18.069], [2.248, 0.087, 20.809], [2.659, 7.135, 26.154], [8.933, 0.106, 22.164], [2.659, 3.636, 26.153], [5.102, 7.137, 26.111], [1.227, 0.136, 24.618], [7.676, -0.08, 18.696], [8.038, 5.533, 17.306], [1.227, 3.635, 24.616], [5.901, 5.481, 20.662], [2.658, 0.135, 26.158], [7.479, 3.603, 20.789], [9.064, 5.389, 25.718], [2.202, 3.588, 20.646], [10.101, 1.541, 18.065], [10.357, 3.637, 26.086], [3.733, 6.996, 22.414], [10.354, 0.14, 26.086], [5.102, 3.639, 26.112], [3.699, 0.1, 22.278], [5.06, 1.892, 24.155], [6.198, 0.2, 22.476], [6.258, 8.904, 20.652], [4.843, 8.89, 22.048], [7.649, 7.193, 18.704], [2.341, 1.884, 24.34], [7.47, 7.152, 20.841], [1.226, 7.136, 24.616], [9.062, 8.89, 25.718], [7.443, 0.224, 20.768], [7.586, 5.391, 24.339], [0.246, 6.497, 14.511], [6.169, 7.051, 22.502], [7.917, 7.14, 26.152], [6.471, 3.641, 24.636], [10.312, 8.89, 24.131], [2.888, 10.165, 15.412], [8.492, 5.372, 20.552], [8.946, 7.182, 22.248], [5.721, 8.356, 14.028], [6.903, 2.335, 16.736], [6.852, 4.191, 18.581], [8.619, 1.956, 20.486], [0.926, 1.798, 20.545], [0.142, 9.181, 15.42], [7.906, 8.876, 16.553], [5.359, 3.317, 17.83], [8.537, 8.909, 18.323], [1.57, 3.63, 18.683], [3.788, 3.791, 22.258], [10.64, 3.33, 15.816], [3.049, 0.597, 17.037], [1.956, 1.87, 16.785], [4.902, 4.31, 16.56], [2.481, 8.202, 13.634], [6.954, 1.689, 15.097], [6.132, 1.889, 20.49], [8.421, 4.705, 15.511], [8.736, 8.815, 20.346], [6.241, 8.435, 15.834], [6.215, 3.714, 22.444], [2.553, -0.095, 18.555], [1.011, 3.644, 22.388], [4.728, 5.41, 22.006], [0.219, 3.045, 17.657], [4.584, 1.467, 17.329], [6.557, 6.73, 16.224], [0.384, 7.601, 16.002], [3.346, 1.872, 20.65], [5.683, 2.396, 14.255], [4.98, 8.906, 16.852]]}, "run_times": ["melt and quench of 2 cells with the learned potential PET-MAD, 64 runs (176 atoms): 2,245 to 7,920 s each on 4 vCPUs (AMD EPYC, Intel Xeon).", "r²SCAN relaxation, 128 runs (176 atoms): 134 to 1,519 s each on 16 vCPUs (AMD EPYC, Intel Xeon).", "HSE06 single point, 4 runs (176 atoms): 613 to 1,022 s each on 16 vCPUs (AMD EPYC, Intel Xeon)."]}